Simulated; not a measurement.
{"formula": "AgAuF4", "space_group": "I4/mcm", "property": "surface energy and band edges", "of": {"face": "(0 0 1)", "termination": "half a plane of Ag, with 2 F at 1.31 Å beneath it as cut"}, "method": {"name": "r²SCAN on a slab, with HSE06 for the band edges that are marked so", "program": "dft", "known_error": "In our tests on ten faces, ionisation energies were on average 0.4 eV off in HSE06 and 0.8 in r²SCAN, and up to 1.1 and 1.7 too low (MgO), and seven faces' affinities 0.3 and 0.4 eV off on average, and up to 0.9 and 1.2; the surface energy is untested."}, "notes": ["The cut leaves half of one plane on each side, and a face that ends in a whole plane can have very different values.", "The cut breaks 24.4 Ag–F (2.50 Å) bonds per nm², for the two new faces together.", "The slab is bare and stoichiometric. A learned potential (PET-OMat) chose its cut and starting positions, from which r²SCAN relaxed it, with its middle held. A reconstruction may have been missed.", "The values leave out spin–orbit coupling.", "The remaining notes are on the crystal's structure and ground state.", "r²SCAN puts Cu's and Ag's filled d levels too high, so such a compound's gap is typically 1 to 2 eV too narrow, and can close."], "values": {"surface_energy_J_per_m2": 0.47, "ionisation_energy_eV": 5.86, "electron_affinity_eV": 4.58, "ionisation_energy_hse06_eV": 6.75, "electron_affinity_hse06_eV": 4.07, "gap_at_face_eV": 1.28, "tensile_surface_stress_averaged_over_directions_N_per_m": -0.6, "outer_atoms_move_out_from_slab_middle_A": {"Ag": -0.49}}, "structure": {"cell": {"a": 5.731, "c": 10.746}, "sites": [["Ag", "4a", 0, 0, 0.25], ["Au", "4d", 0, 0.5, 0], ["F", "16l", 0.1709, 0.6709, 0.1277]], "relaxed_in": "r²SCAN", "starting_structure": "a measured one from the Crystallography Open Database", "slab": {"atoms": 36, "thickness_A": 16.1, "surface_cell": {"a": 5.73, "b": 5.73, "gamma": 90.0}}}, "ground_state": {"method": "r²SCAN", "program": "dft", "energy_above_hull_meV_per_atom": 0, "magnetic_order": "none"}, "notes_on_the_results": {"notes": ["Another cut of this face gives 0.35 J/m²."]}, "run_times": {"this_property": ["The learned potential PET-OMat, first guess at the structure, which DFT may not use (12 atoms): 14 s on 4 vCPUs (AMD EPYC).", "The learned potential PET-OMat, screening and relaxations of candidate slabs, 3 runs (at most 128 atoms): from 65 s (1 face) to 6.2 min (12 faces) on 16 vCPUs (Intel Xeon), summing to 8.9 min.", "r²SCAN relaxation in a fixed cell, 7 runs (cell with vacuum): from 9 s (24 atoms, 9 k-points, 7 steps) to 50 s (72 atoms, 6 k-points, 4 steps) on 16 vCPUs (AMD EPYC), summing to 2.9 min.", "r²SCAN relaxation in a fixed cell (24 atoms, 9 k-points, cell with vacuum, 4 steps): 34 s on 4 vCPUs (AMD EPYC).", "r²SCAN single point, 12 runs: from 14 s (12 atoms, 80 k-points) to 1.7 min (48 atoms, 8 k-points, cell with vacuum) on 4 vCPUs (AMD EPYC), summing to 7.7 min.", "r²SCAN single point, 3 runs (cell with vacuum): from 18 s (48 atoms, 9 k-points) to 33 s (72 atoms, 8 k-points) on 16 vCPUs (AMD EPYC), summing to 77 s.", "r²SCAN single point with band energies, 4 runs (cell with vacuum): from 23 s (36 atoms, 16 k-points, bands at 20 k-points) to 78 s (72 atoms, 8 k-points, bands at 18 k-points) on 16 vCPUs (AMD EPYC), summing to 3.1 min.", "r²SCAN single point with band energies, 2 runs (12 atoms, bands at 1 k-point): 8 s (5×5×5 k-mesh) and 10 s (75 k-points) on 4 vCPUs (AMD EPYC).", "HSE06 single point with band energies (12 atoms, 5×5×5 k-mesh, bands at 1 k-point): 42 s on 16 vCPUs (AMD EPYC).", "HSE06 single point, 4 runs (cell with vacuum): from 90 s (24 atoms, 9 k-points) to 19 min (48 atoms, 6 k-points) on 16 vCPUs (AMD EPYC), summing to 35 min.", "Together these used 15 vCPU-hours.", "These runs were for 4 cuts of its faces together."]}}